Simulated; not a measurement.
{"formula": "K4U3HfS8", "space_group": "R-3m", "property": "band gap", "method": {"name": "HSE06, without phonons or spin–orbit coupling", "program": "dft", "known_error": "In our tests HSE06 left no gap in two magnets that are measured to have one of about 1 eV or more."}, "notes": ["The calculation keeps the crystal's symmetry, so it could miss a gap that needs orbitals or charges to order, or atoms to pair.", "The remaining notes are on the crystal's structure and ground state.", "A partly filled 5f shell has several states in r²SCAN, and a calculation can end in one that is up to 0.1 eV per atom above the lowest, with another gap and another ranking of the magnetic orders. In our tests, r²SCAN's volumes for metals with moments on uranium ran from 4% too small to 7% too large.", "DFT can miss strong correlation in the 5f bands of uranium, so the real states at the Fermi level may be quite different.", "r²SCAN+rVV10 can give a metal moments that are too large, or that the real one lacks, and can choose the wrong order."], "caution": "Some of these results are doubtful; see the notes after them.", "values": {"band_gap_eV": 0.0}, "structure": {"cell": {"a": 7.936, "c": 22.147}, "sites": [["K", "3a", 0, 0, 0], ["K", "9e", 0.5, 0, 0], ["U", "9d", 0.5, 0, 0.5], ["Hf", "3b", 0, 0, 0.5], ["S", "6c", 0, 0, 0.2393], ["S", "18h", 0.156, 0.844, 0.5683]], "relaxed_in": "r²SCAN+rVV10", "starting_structure": "a calculated one from the Alexandria database"}, "ground_state": {"method": "r²SCAN+rVV10", "program": "dft", "energy_above_hull_meV_per_atom": 28, "band_gap_eV": 0.0, "band_gap_with_spin_orbit_eV": 0.0, "magnetic_order": "antiferromagnetic", "kind_of_order_is_decided_in_this_method": false}, "notes_on_the_results": {"notes": ["HSE06's state is the lower of two that were found with the d or f orbitals filled differently, by 2 meV per atom.", "The remaining notes are on the crystal's structure and ground state.", "The ground state's moments on uranium are the spins alone, without the orbital moments that spin–orbit coupling brings. The real moments on uranium, and their order, may be quite different, and in many such metals they vanish.", "The magnetic order is undecided, since the lowest states are too close to rank with confidence.", "Spin–orbit coupling takes the ground state's density of states at the Fermi level from 0.34 to 0.43 per eV per atom."]}, "run_times": {"this_property": ["HSE06 single point with band energies, 2 runs (32 atoms, 25 k-points, bands at 7 k-points, spin-polarised): 24 to 32 min each on 32 vCPUs (Intel Xeon).", "PBEsol+U single point, 3 runs (32 atoms, 4 k-points, spin-polarised): 50 s to 6.8 min each on 4 vCPUs (Intel Xeon), summing to 8.8 min.", "PBEsol+U search for the lowest filling of the orbitals (32 atoms, 4 k-points, spin-polarised, light settings): 6.1 min on 4 vCPUs (Intel Xeon).", "HSE06 single point with band energies, with its SCF unconverged, 4 runs (32 atoms, 25 k-points, bands at 7 k-points, spin-polarised): 7.4 to 17 min each on 32 vCPUs (Intel Xeon), summing to 43 min.", "Together these used 54 vCPU-hours."]}}